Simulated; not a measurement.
{"formula": "C11H15N3O6S", "space_group": "P2_1", "property": "refractive index and optical absorption", "method": {"name": "r²SCAN+rVV10 by independent particles, moved to HSE06's gap, without excitons, local fields, phonons or spin–orbit coupling", "program": "dft", "known_error": "In our tests on three crystals of molecules or rare-gas atoms the refractive index was 6 to 9% too high, partly because their relaxed cells are denser than the measured ones."}, "notes": ["Local fields, which are strong in a molecule or a molecular ion, would lower the index most along its bonds, and can halve the birefringence, though they hardly changed a carbonate's.", "The onsets rest on HSE06's gap, which is too narrow in such crystals, and leave out excitons, which lower a real edge and so take back much of that error, or reverse it. In our two tests, that gap lay 0.3 and 0.4 eV above the measured edge of absorption.", "Coordinates of k are in the reciprocal axes of the conventional cell.", "The remaining notes are on the crystal's structure and ground state.", "In a crystal of molecules, the gap in r²SCAN+rVV10 was typically 35 to 45% narrower than by G₀W₀ in our tests."], "caution": "The crystal's structure or ground state is in some doubt; see the notes after the results.", "structure": {"cell": {"a": 5.277, "b": 7.062, "c": 17.137, "beta": 92.26}, "sites": [["C", "2a", 0.0337, -0.0226, 0.2354], ["C", "2a", 0.0345, 0.2858, 0.732], ["C", "2a", 0.1744, 0.6873, 0.538], ["C", "2a", 0.1935, 0.0899, 0.0475], ["C", "2a", 0.224, 0.2488, 0.2912], ["C", "2a", 0.2977, 0, 0.2038], ["C", "2a", 0.2876, 0.2838, 0.0744], ["C", "2a", 0.3462, 0.2144, 0.2125], ["C", "2a", 0.3567, 0.539, 0.5507], ["C", "2a", 0.4165, 0.878, 0.6344], ["C", "2a", 0.4453, 0.0647, 0.3982], ["H", "2a", -0.0112, 0.0764, 0.0526], ["H", "2a", 0.0538, 0.1846, 0.7803], ["H", "2a", 0.1102, 0.5167, 0.8093], ["H", "2a", 0.1211, 0.9727, 0.5637], ["H", "2a", 0.1448, 0.391, 0.2952], ["H", "2a", 0.22, 0.2979, 0.7065], ["H", "2a", 0.2068, 0.3904, 0.0351], ["H", "2a", 0.2224, 0.4615, 0.1638], ["H", "2a", 0.2819, 0.6593, 0.311], ["H", "2a", 0.2462, 0.0581, 0.9878], ["H", "2a", 0.3253, 0.4054, 0.5212], ["H", "2a", 0.3016, 0.9576, 0.3862], ["H", "2a", 0.4381, 0.9208, 0.2396], ["H", "2a", 0.4498, 0.7468, 0.7845], ["H", "2a", 0.4955, 0.2904, 0.0701], ["O", "2a", -0.019, 0.6782, 0.4955], ["O", "2a", 0.0305, 0.1156, 0.2979], ["O", "2a", 0.1316, 0.7233, 0.329], ["O", "2a", 0.2072, 0.7342, 0.097], ["O", "2a", 0.3903, 0.4153, 0.9047], ["O", "2a", 0.4371, 1.0214, 0.6754], ["N", "2a", 0.205, 0.3207, 0.1529], ["N", "2a", 0.2286, 0.8547, 0.5786], ["N", "2a", 0.4158, 0.2287, 0.3562], ["S", "2a", 0.3394, 0.9129, 0.1072]], "relaxed_in": "r²SCAN+rVV10", "starting_structure": "a measured one from the Crystallography Open Database"}, "values": {"refractive_index_at_long_wavelengths": 1.68, "electronic_permittivity": 2.82, "refractive_index_at_589_nm": 1.7, "refractive_index_at_589_nm_by_polarisation": {"at 39° from c": 1.6, "along b": 1.7, "at 41° from a": 1.81}, "birefringence_at_long_wavelengths": 0.184, "birefringence_at_589_nm": 0.209, "abbe_number": 37, "onset_of_direct_absorption_at_1_per_μm_eV": 4.85, "onset_above_band_gap_eV": 0.02, "onset_of_direct_absorption_at_10_per_μm_eV": 4.88, "direct_absorption_at_589_nm_per_μm": 0, "efficiency_of_an_ideal_solar_cell_0.5_μm_thick_by_direct_absorption_percent": 0.0}, "ground_state": {"method": "r²SCAN+rVV10", "program": "dft", "energy_above_hull_meV_per_atom": 230, "magnetic_order": "none"}, "notes_on_the_results": {"notes": ["Every transition is moved up by 0.88 eV, which makes the least direct gap 4.85 eV, as in HSE06. That is also its band gap, to within 0.02 eV.", "The transition across r²SCAN+rVV10's least direct gap, at the zone-boundary point k = (0.5, 0, 0), is forbidden or nearly so: its Kane energy 2|p|²/m is under 0.01 eV. The first transition at that point whose mean Kane energy is 1 eV or more lies 0.08 eV higher. But absorption is strong just above that gap, so the transition across the least direct gap doesn't describe the edge.", "Some polarisation reaches 1 per μm at 4.85 eV, and at 5.93 eV all of them do, a spread of 1.08 eV. The first polarisation lies at 39° from a and the last at 8° from c, 61° apart. In between, the strongest absorption falls back to 0.66 per μm, at 5.59 eV.", "Up to 12 eV, the mean ε₂, smoothed by 0.1 eV, has 5 peaks, of which the lowest in energy and the most prominent are 2.6 at 5.0 eV, 1.4 at 6.1 eV, 2.6 at 7.3 eV and 2.3 at 11.1 eV.", "The remaining notes are on the crystal's structure and ground state.", "The crystal's relaxation moved far from the starting structure."]}, "run_times": {"this_property": ["HSE06 single point with band energies (72 atoms, 12 k-points, bands at 6 k-points): 75 s on 16 vCPUs (Intel Xeon).", "r²SCAN+rVV10 single point with independent-particle optics (72 atoms, 30 k-points, 279 bands, k·p interpolation between the k-points): 44 s on 16 vCPUs (AMD EPYC).", "r²SCAN+rVV10 single point with independent-particle optics (72 atoms, 30 k-points, 1 k-point for the optics, 105 empty bands): 35 s on 16 vCPUs (AMD EPYC).", "Together these used 41 vCPU-minutes."]}}